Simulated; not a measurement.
{"formula": "Bi6MgO8(SO4)2", "space_group": "C2", "property": "point defect", "of": {"defect": "Sn on Bi's site", "site": ["Bi", "4c", 0.1535, 0.5054, 0.6457]}, "method": {"name": "r²SCAN supercell at one k-point, searched from several starting structures in PBEsol, relaxed in VASP, given its energies by single points in our DFT code, corrected for its size, and set against HSE06's band edges", "program": "VASP 6.6.1 for the supercells' structures, with our DFT code for their energies, our DFT code for the band edges and the permittivity, and pydefect 0.10.1 for the correction", "known_error": "Twenty donors' levels were 0.15 eV from measured ones on average, but the seven deeper than 0.1 eV were 0.4 off and the worst 1.4; formation energies were 0.5 eV off for Schottky and Frenkel pairs, nearly all in halides, and a like calculation of neutral oxygen vacancies was 0.8 eV off. All those tests but the oxygen vacancies' had VASP's energies for the supercells, and not our DFT code's. The cells weren't relaxed again in our DFT code, which would usually change the energies only slightly. A capture's relaxation and emission peak are more sensitive to that."}, "notes": ["Only the nearest neighbours are listed, so longer bonds may be left out. In such a compound of Bi, HSE06's gap may be too wide as well as too narrow, and the levels' depths err with it. The edges' error also passes into the formation energies of charged states, and of those with a shallow or localised carrier.", "The remaining notes are on the crystal's structure and ground state.", "With spin–orbit coupling a gap in r²SCAN is usually too narrow, so it needn't be nearer the real one than the gap without."], "caution": "Some of these results are doubtful; see the notes after them.", "structure": {"cell": {"a": 15.557, "b": 5.543, "c": 11.347, "beta": 131.85}, "sites": [["Bi", "4c", 0.0221, 0, 0.6947], ["Bi", "4c", 0.1535, 0.5054, 0.6457], ["Bi", "4c", 0.1608, 0.5787, 0.9906], ["Mg", "2a", 0, 0.9898, 0], ["S", "4c", 0.142, 0.4674, 0.2733], ["O", "2b", 0, 0.2774, 0.5], ["O", "2b", 0, 0.7558, 0.5], ["O", "4c", 0.0696, 0.4965, 0.3145], ["O", "4c", 0.093, 0.9313, 0.9436], ["O", "4c", 0.1061, 0.2437, 0.1776], ["O", "4c", 0.1192, 0.6775, 0.1723], ["O", "4c", 0.1622, 0.7286, 0.8111], ["O", "4c", 0.1729, 0.2339, 0.8141], ["O", "4c", 0.2348, 0.9551, 0.5871]], "relaxed_in": "r²SCAN", "starting_structure": "a guess, made by putting other elements into another crystal's structure, and relaxing or resizing it with learned potentials"}, "values": {"host_band_gap_eV": 4.3, "stable_charges": [1, 0, -1], "transition_levels": [{"charges": "+1/0", "above_valence_band_eV": 1.42, "below_conduction_band_eV": 2.88}, {"charges": "0/-1", "above_valence_band_eV": 2.02, "below_conduction_band_eV": 2.29}], "formation_energy_with_fermi_level_at_valence_band_top_eV": {"+1": 0.46, "0": 1.88, "-1": 3.89}, "formation_energy_with_fermi_level_in_mid_gap_eV": 1.74, "growth_for_these_energies": {"favours_the_defect": "most", "chemical_potentials_from_elements_at_0_K_eV": {"Sn": -1.6, "Bi": -0.43}, "in_equilibrium_with": ["solid Bi₂O₂(SO₄) from OQMD", "solid Bi₂S₃ from the Materials Project", "solid SnO₂ from the Materials Project", "solid MgSO₄ from the Materials Project"]}, "unpaired_electrons": {"+1": 0, "0": 1, "-1": 0}, "capture_of_a_carrier": {"charge_before": 0, "captures": "electron", "zero_phonon_line_eV": 2.29, "relaxation_energy_eV": 1.2, "mean_phonon_energy_meV": 52, "huang_rhys_factor": 23.3, "classical_barrier_to_nonradiative_capture_eV": 0.24, "emission_peak_if_radiative_eV": 1.08, "emission_width_at_300_K_eV": 0.67}}, "ground_state": {"method": "r²SCAN", "program": "our DFT code", "energy_above_hull_meV_per_atom": 0, "magnetic_order": "none"}, "notes_on_the_results": {"notes": ["Charges from +1 to −1 were calculated, in a supercell of 75 atoms whose images lie 11.3 Å apart. There, at one mean-value k-point, away from Γ, VASP relaxed ten defect structures with PBEsol, and then, with r²SCAN, the best at each charge that the defect held. A relaxation stops, often at its first step in the second functional, once it is predicted to gain under 4 meV more in the first or 8 meV in the second, and that gain is counted. One that runs out of steps may have up to 50 meV left. The size correction (after Kumagai and Oba) uses a static permittivity of 13 to 28 by axis. Of three sites it is on the one that is lowest at a charge of −1, by 0.08 and 0.16 eV in PBEsol. Its other charges were started only there, and on another site its levels may differ.", "Aligned by the mean electrostatic potential, HSE06's valence-band top lies 0.55 eV below r²SCAN's, and its conduction-band bottom 0.23 eV above r²SCAN's, whose gap is 3.52 eV with the supercell's settings. These values leave out spin–orbit coupling, which narrows the ground state's gap by 0.33 eV. Unless it is said below, a deep level stays put while those edges move, so its depth changes by that edge's shift.", "The formation energies and levels are from single points in our DFT code with r²SCAN, at the same k-point, on the structures that VASP relaxed: the perfect cell's and the defect's at charges of +1, 0 and −1. The elements' energies are our DFT code's too, as the chemical potentials are. The structures, the spins, the orbitals that decide which states count and the relaxation that follows a capture are VASP's. So are r²SCAN's own gap and band edges above, and the energy by which the perfect crystal traps a carrier, which therefore compares only roughly with the energies here.", "At a charge of −1, it has 4 O at 2.20 to 2.33 Å, where Bi had 4 O at 2.18 to 2.29 Å. At a charge of 0, with one unpaired electron and 51% of the atoms' spin on one Sn, it has 4 O at 2.06 to 2.14 Å, where Bi had 4 O at 2.18 to 2.29 Å, and lies 0.3 Å off the site. At a charge of +1, it has 4 O at 1.97 to 2.01 Å, where Bi had 4 O at 2.18 to 2.29 Å, and lies 0.7 Å off the site.", "At a charge of 0 the defect can capture an electron from the conduction-band bottom, which frees 2.29 eV. The atoms then move, by 4.4 amu^½ Å in mass-weighted distance, and give 1.20 eV to phonons, so the emission peaks at 1.08 eV. Of that relaxation, 0.36 eV is the correction for the cell's size, mostly for the ions' polarisation beyond it. The motion and its forces are only those within the cell. By the forces that set off that motion, the phonons' mean energy is 52 meV, and so the Huang–Rhys factor is 23. That makes the band 0.59 eV wide at half its height in the cold, and 0.67 eV at 300 K. The two states' parabolas cross 0.24 eV up, which is the classical barrier to capture without light. Any error in HSE06's gap passes into these energies. Stiff modes rule the phonons' mean energy, so the Huang–Rhys factor is a lower bound. The electron is taken from its band's edge, though by this method it first traps itself in this crystal, by 0.18 eV, which would lower the zero-phonon line by as much. In our tests in GaN, this method's emission peaks were 0.15 to 0.9 eV too low.", "O₂ is taken as no richer than at 1000 K and 1 bar, and all else is at 0 K. With the Fermi level less than 0.41 eV below the conduction-band bottom its energy is below zero, so it would form until it had pushed the Fermi level back.", "The remaining notes are on the crystal's structure and ground state.", "Without spin–orbit coupling, a wide gap in r²SCAN of an oxide of Bi is typically within about 10% of the measured edge of absorption."]}, "run_times": {"this_property": ["Our DFT code, r²SCAN single point (25 atoms, 24 k-points): 19 s on 4 vCPUs (Intel Xeon).", "Our DFT code, HSE06 single point with band energies (25 atoms, 24 k-points, bands at 1 k-point): 2.5 min on 16 vCPUs (Intel Xeon).", "Our DFT code, r²SCAN single point with band energies (25 atoms, 72 k-points, bands at 4 k-points): 15 s on 16 vCPUs (Intel Xeon).", "Our DFT code, r²SCAN DFPT Γ-point phonons, permittivity and Born charges with their ground state (25 atoms, 24 k-points, further k-points of its own for the field's response): 2.3 min on 16 vCPUs (Intel Xeon).", "pydefect, finite-size charge corrections, 11 runs: 2 to 3 s each on 4 vCPUs (AMD EPYC), summing to 30 s.", "Our DFT code, r²SCAN single point, 4 runs (75 atoms, 1 k-point): from 60 s (spin-polarised) to 89 s (charged cell) on 4 vCPUs (Intel Xeon), summing to 5.2 min.", "Its runs, timed or not, include those on the perfect crystal, and any on an element, but not those behind its hull of competing phases."]}}